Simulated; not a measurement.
{"formula": "AgZnF3", "space_group": "R-3c", "property": "band gap", "method": {"name": "HSE06, without phonons or spin–orbit coupling, but for the values that name the coupling", "program": "dft", "known_error": "In our tests on 80 compounds of Cu or Ag, HSE06 missed the measured gap by 0.35 eV on average, and was usually too narrow."}, "notes": ["The change that spin–orbit coupling makes to the gap is from HSE06 made self-consistent with it.", "Coordinates of k are in the reciprocal axes of the conventional cell."], "caution": "The crystal's structure or ground state is in some doubt; see the notes after the results.", "values": {"band_gap_eV": 3.74, "gap_type": "indirect", "valence_top_at": "zone-boundary point k = (0, 0.5, 1)", "conduction_bottom_at": "Γ", "least_direct_gap_eV": 3.96, "least_direct_gap_at": "Γ", "band_gap_with_spin_orbit_eV": 3.6, "least_direct_gap_with_spin_orbit_eV": 3.78}, "structure": {"cell": {"a": 5.628, "c": 13.583}, "sites": [["Ag", "6a", 0, 0, 0.25], ["Zn", "6b", 0, 0, 0], ["F", "18e", 0.4259, 0, 0.25]], "relaxed_in": "r²SCAN", "starting_structure": "a calculated one from the Alexandria database"}, "ground_state": {"method": "r²SCAN", "program": "dft", "energy_above_hull_meV_per_atom": 0, "band_gap_eV": 2.19, "magnetic_order": "none"}, "notes_on_the_results": {"notes": ["The remaining notes are on the crystal's structure and ground state.", "Learned potentials relaxed some other structures of this formula and put them higher, and DFT didn't calculate them, so one may still be lower."]}, "run_times": {"this_property": ["HSE06 single point with band energies (10 atoms, 4×4×4 k-mesh, bands at 1 k-point): 15 s on 16 vCPUs (AMD EPYC).", "r²SCAN+SOC single point with band energies (10 atoms, 4×4×4 k-mesh, with a search for the band edges over many further k-points): 8 s on 16 vCPUs (AMD EPYC).", "HSE06+SOC single point with band energies (10 atoms, 4×4×4 k-mesh, bands at 1 k-point): 1.7 min on 16 vCPUs (AMD EPYC).", "Together these used 33 vCPU-minutes."]}}